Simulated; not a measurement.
{"formula": "InAl2N3", "space_group": "Cmc2_1", "property": "core-level shift in X-ray photoemission", "of": {"line": "Al 2p", "reference": "aluminium, in space group 225"}, "method": {"name": "r²SCAN without spin–orbit coupling, with a core electron taken out of one atom in a supercell of 72 atoms, and the valence electrons relaxed (ΔSCF). Our own script subtracts the reference crystal's result", "program": "VASP 6.6.1, with our DFT code and pydefect 0.10.1 for a charged supercell's images", "known_error": "In our tests on 31 lines of mostly covalent crystals with a gap and no oxygen or halogen, it missed the measured shifts by 0.3 eV on average, usually too high, and by about 0.9 in diamond, AlN and ZnS, while in ionic oxides most shifts were about 1 eV too high."}, "notes": ["The hole leaves the supercell charged. The screening part includes a correction of +0.43 eV for its periodic images, with the electrons' permittivity of 5.0 to 5.2 that our DFT code gives in r²SCAN.", "Counted from the valence band's top, as the known error's measurements of such crystals are too, a shift tells as much of that top as of the atom's charge. Counted from the Fermi level, as most spectra are, the line would lie higher by up to that top's real distance from the conduction band. The top is r²SCAN's, whose error differs between kinds of state, so a small shift between two crystals with unlike tops may be the functional's.", "A positive shift is a higher binding energy than the reference's. The initial-state part is from the level's depth in the ground state, and the screening part is positive where the hole is screened less well than in the reference. Satellites, vibrations and surfaces are left out.", "The level's depth is from the crystal's own cell, and the screening part from two runs of the supercell with the same settings, with the hole and without. There the hole's atom is a species of its own, and the others may have softer PAW files.", "The reference was calculated at its measured structure.", "The remaining notes are on the crystal's structure and ground state.", "The gap in r²SCAN is typically 20 to 30% too narrow, by our tests."], "structure": {"cell": {"a": 9.76, "b": 5.612, "c": 5.199}, "sites": [["In", "4a", 0, 0.178, 0], ["Al", "8b", 0.1717, 0.3368, 0.4945], ["N", "4a", 0, 0.2014, 0.5799], ["N", "8b", 0.185, 0.3514, 0.13]], "relaxed_in": "r²SCAN", "starting_structure": "a calculated one from the Materials Project"}, "values": {"binding_energy_from_the_valence_band_top_eV": 71.2, "binding_energy_shift_eV": -1.5, "initial_state_part_eV": -3.23, "screening_part_eV": 1.73, "counted_from": "the valence band's top", "reference_counted_from": "the Fermi level"}, "ground_state": {"method": "r²SCAN", "program": "our DFT code", "energy_above_hull_meV_per_atom": 8, "magnetic_order": "none"}, "run_times": {"this_property": ["Our DFT code, r²SCAN DFPT permittivity and Born charges with their ground state (12 atoms, 120 k-points, further k-points of its own for the field's response): 9 s on 16 vCPUs (AMD EPYC).", "pydefect, image-charge correction: 2 s on 4 vCPUs (Intel Xeon).", "Its runs, timed or not, include those on its reference."]}}